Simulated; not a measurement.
{"formula": "Zr6CoRh5", "space_group": "Immm", "property": "Bader charges", "method": {"name": "r²SCAN, with Bader's analysis of the density", "program": "our DFT code", "known_error": "In our tests on over 100 crystals, our DFT code's and VASP's mean charges of an element differed by 0.01 e in the median, and by about 0.3 e at most, in perchlorates, where our DFT code's match a calculation with all the electrons."}, "notes": ["Sites are numbered by element in the order of the structure's list, and are given only where an element's atoms differ by 0.05 e or more.", "A Bader charge is not an oxidation state: in a salt it's usually smaller, and in an alloy it also counts how the atoms share the space.", "Our own script averages the atoms' charges, and gives any maximum of the density on a bond between two like atoms of a non-metal or metalloid to those atoms.", "Electrons between the atoms, as in an electride, count as an atom's unless the density has a maximum there.", "The remaining notes are on the crystal's structure and ground state.", "r²SCAN puts the magnetic metals Cr, Fe and Co too low in energy beside many of their compounds, so one that has been made can seem unstable, most of all where that element is among its competing phases.", "r²SCAN can give a metal moments that are too large, or that the real one lacks, and can choose the wrong order."], "structure": {"cell": {"a": 4.623, "b": 6.51, "c": 13.992}, "sites": [["Zr", "4g", 0, 0.2492, 0], ["Zr", "8l", 0, 0.2502, 0.3351], ["Co", "2b", 0, 0.5, 0.5], ["Rh", "2c", 0.5, 0.5, 0], ["Rh", "4i", 0, 0, 0.1613], ["Rh", "4j", 0.5, 0, 0.3262]], "relaxed_in": "r²SCAN", "starting_structure": "a calculated one from the Alexandria database"}, "values": {"mean_charges_e": {"Zr": 1.54, "Co": -0.96, "Rh": -1.66}, "charges_of_unlike_sites_e": {"Rh1": -1.75, "Rh2": -1.67, "Rh3": -1.59}, "mean_basin_volumes_Å3": {"Zr": 13.7, "Co": 17.4, "Rh": 22.2}}, "ground_state": {"method": "r²SCAN", "program": "our DFT code", "energy_above_hull_meV_per_atom": 63, "magnetic_order": "antiferromagnetic"}, "run_times": {"this_property": ["Our DFT code, r²SCAN single point with Bader charges (24 atoms, 240 k-points, spin-polarised): 2.6 min on 16 vCPUs (Intel Xeon)."]}}